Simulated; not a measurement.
{"formula": "ScMgZn", "space_group": "P6_3/mmc", "property": "optical response and colour of a metal", "method": {"name": "r²SCAN", "program": "dft", "known_error": "In our tests on 21 metals, its reflectance near 633 nm missed the measured one by 4 percentage points in the median, but by 19 to 28 in copper, TiN and AuAl₂, and in an earlier test by 38 in VN."}, "notes": ["The spectrum is that of independent particles, without local fields or spin–orbit coupling. The free electrons' damping isn't calculated, but taken as 0.1 eV. The transitions between bands are smeared by 0.1 eV, and their lifetimes, which would smooth peaks and dips, are left out.", "A reflectance is a flat surface's at normal incidence, and the colour is that of its mirror reflection in daylight. They and ε are means over polarisations. The film is free-standing and has that mean ε, and the sunlight is AM1.5G. The sphere is far smaller than the wavelength, and a value for a range is a mean over photon energy. The dip is the lowest clear local minimum from 390 to 750 nm, and its place is only rough.", "The lowest plasmon is taken as the first energy at which ε₁ rises through zero with an ε₂ under 2, or under 5 if that zero is sharp. The strongest peak of energy loss can lie far higher. Over 8 eV ε₁ often grazes zero, so the plasmon can be many eV wide, and another zero could have counted. Its energy hasn't been tested against measurement."], "caution": "The crystal's structure or ground state is in some doubt; see the notes after the results.", "values": {"unscreened_plasma_energy_of_free_electrons_eV": 4.46, "least_unscreened_plasma_energy_over_polarisations_eV": 4.16, "polarisation_of_plasmon_and_onset": "along c", "lowest_plasmon_eV": 13.03, "interband_onset_eV": null, "reflectance_percent": {"450 nm": 52, "550 nm": 48, "633 nm": 51, "650 nm": 51}, "permittivity_at_633_nm": {"ε1": 0.93, "ε2": 16}, "dip_in_reflectance": {"wavelength_nm": 560, "reflectance_percent": 47}, "interband_ε2": {"0.5 eV": 44, "0.75 eV": 21, "1 eV": 16, "1.25 eV": 11, "1.5 eV": 13, "2 eV": 16, "3 eV": 9.9, "5 eV": 8.5}, "colour_CIELAB": {"L*": 75, "a*": 2, "b*": -2, "C*": 3}, "sunlight_absorbed_by_an_opaque_piece_percent": 43, "daylight_through_a_10_nm_film_percent": 28, "width_of_hyperbolic_range_eV": 0.0, "absorption_of_a_small_sphere_in_water_um2_per_um3": {"400 to 700 nm": 19, "700 to 1350 nm": 8.3}, "mean_interband_ε2_from_800_to_2500_nm": 18}, "structure": {"cell": {"a": 4.779, "c": 5.835}, "sites": [["Sc", "2c", "1/3", "2/3", 0.25], ["Mg", "2a", 0, 0, 0], ["Zn", "2d", "1/3", "2/3", 0.75]], "relaxed_in": "r²SCAN", "starting_structure": "a calculated one from the Alexandria database"}, "ground_state": {"method": "r²SCAN", "program": "dft", "energy_above_hull_meV_per_atom": 7, "magnetic_order": "none"}, "notes_on_the_results": {"notes": ["The free electrons' plasma energy is 4.46 eV (4.2 across c and 5.0 along c). The plasmon is given for light polarised along c, where the crystal conducts best. That polarisation's ε₁ first rises through zero at 2.14 eV, but with an ε₂ of 7.6 that is too damped to count as a plasmon. The lowest zero that is sharp, or has little loss, is the plasmon at 13.03 eV.", "Up to 8 eV, the mean ε₂ of the transitions between bands has local peaks of 16 at 1.9 eV and 10 at 3.6 eV. For light polarised along c, the ε₂ of the transitions between bands is already over 1 at 0.3 eV, the lowest energy that is looked at, so no onset is given. A clear window, in which it stays under 1 just above the plasmon, is looked for only where the plasmon lies under 5 eV.", "At 633 nm, by axis, ε is 2.9 + 20i across c and −3.0 + 8.7i along c. Depending on the polarisation, it reflects 52% across c and 49% along c, a contrast of 3 points.", "Between 0.5 and 5 eV, a small sphere of it in water absorbs with its most prominent peak at 3.28 eV, where its cross-section for each volume is 41 μm² per μm³ and ε is −2.5 + 7.1i for the polarisation that absorbs most. By 5 eV that cross-section has risen further, to 60. The sphere's plasmon needs ε₁ near −3.5 and a small ε₂.", "From 1.34 eV to 2.14 eV, ε₁ is negative for one polarisation and positive for another, and that is the widest of several such stretches. But to count as hyperbolic it has to be larger in size than ε₂ in both, and no such range is 0.05 eV wide. Within that stretch it comes nearest at 1.60 eV, where ε is 6.8 + 15i across c and −8.6 + 11i along c.", "The remaining notes are on the crystal's structure and ground state.", "Learned potentials relaxed some other structures of this formula and put them higher, and DFT didn't calculate them, so one may still be lower."]}, "run_times": {"this_property": ["r²SCAN single point with independent-particle optics (6 atoms, 648 k-points, 44 empty bands): 6.2 min on 4 vCPUs (AMD EPYC)."]}}